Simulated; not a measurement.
{"formula": "BaAl2O4", "space_group": "P6_3", "property": "point defect", "of": {"defect": "La on Ba's site", "site": ["Ba", "2a", 0, 0, 0]}, "method": {"name": "r²SCAN supercell at one k-point, searched from several starting structures in PBEsol, relaxed in VASP, given its energies by single points in our DFT code, corrected for its size, and set against HSE06's band edges", "program": "VASP 6.6.1 for the supercells' structures, with our DFT code for their energies, our DFT code for the band edges and the permittivity, and pydefect 0.10.1 for the correction", "known_error": "Twenty donors' levels were 0.15 eV from measured ones on average, but the seven deeper than 0.1 eV were 0.4 off and the worst 1.4; formation energies were 0.5 eV off for Schottky and Frenkel pairs, nearly all in halides, and a like calculation of neutral oxygen vacancies was 0.8 eV off. All those tests but the oxygen vacancies' had VASP's energies for the supercells, and not our DFT code's. The cells weren't relaxed again in our DFT code, which would usually change the energies only slightly."}, "notes": ["Charges from +1 to −1 were calculated, in a supercell of 112 atoms whose images lie 10.5 Å apart. There, at one mean-value k-point, away from Γ, VASP relaxed nine defect structures with PBEsol, and then, with r²SCAN, the best at each charge that the defect held. A relaxation stops, often at its first step in the second functional, once it is predicted to gain under 4 meV more in the first or 8 meV in the second, and that gain is counted. One that runs out of steps may have up to 50 meV left. The size correction (after Kumagai and Oba) uses a static permittivity of 10.6 to 10.8 by axis. Of two sites it is on the one that is lowest at a charge of +1, by 0.13 eV in PBEsol. Its other charges were started only there, and on another site its levels may differ.", "The remaining notes are on the crystal's structure and ground state.", "The gap in r²SCAN is typically 20 to 30% too narrow, by our tests."], "caution": "Some of these results are doubtful; see the notes after them.", "values": {"host_band_gap_eV": 5.8, "stable_charges": [1, 0], "further_charges_may_be_stable": true, "transition_levels": [{"charges": "+1/0", "above_valence_band_eV": null, "below_conduction_band_eV": null}], "formation_energy_with_fermi_level_at_valence_band_top_eV": {"+1": -3.73, "0": null}, "formation_energy_with_fermi_level_in_mid_gap_eV": -0.83, "growth_for_these_energies": {"favours_the_defect": "most", "chemical_potentials_from_elements_at_0_K_eV": {"La": -1.54, "Ba": -1.14}, "in_equilibrium_with": ["solid Ba₂Al₆O₁₁ (structure by analogy)", "solid LaAl₃ from the Materials Project", "solid LaAlO₃ from the Materials Project"]}, "unpaired_electrons": {"+1": 0, "0": 1}}, "structure": {"cell": {"a": 10.458, "c": 8.789}, "sites": [["Ba", "2a", 0, 0, 0], ["Ba", "6c", 0.0077, 0.5009, 0.0121], ["Al", "2b", "1/3", "2/3", 0.2018], ["Al", "2b", "1/3", "2/3", 0.8009], ["Al", "6c", 0.1539, 0.3281, 0.7048], ["Al", "6c", 0.1552, 0.3311, 0.3181], ["O", "2b", "1/3", "2/3", 1.0013], ["O", "6c", -0.0031, 0.8197, 0.7342], ["O", "6c", -0.0004, 0.3136, 0.8006], ["O", "6c", 0.1112, 0.3212, 0.5114], ["O", "6c", 0.1818, 0.6846, 0.7439], ["O", "6c", 0.1792, 0.5009, 0.2565]], "relaxed_in": "r²SCAN", "starting_structure": "a measured one from the Crystallography Open Database"}, "ground_state": {"method": "r²SCAN", "program": "our DFT code", "energy_above_hull_meV_per_atom": 0, "magnetic_order": "none"}, "notes_on_the_results": {"notes": ["Aligned by the mean electrostatic potential, HSE06's valence-band top lies 0.81 eV below r²SCAN's, and its conduction-band bottom 0.26 eV above r²SCAN's, whose gap is 4.74 eV with the supercell's settings. Unless it is said below, a deep level stays put while those edges move, so its depth changes by that edge's shift.", "The formation energies and levels are from single points in our DFT code with r²SCAN, at the same k-point, on the structures that VASP relaxed: the perfect cell's and the defect's at charges of +1, 0 and −1, and also as the trapped electron distorts it. The elements' energies are our DFT code's too, as the chemical potentials are. The structures, the spins, the orbitals that decide which states count and the relaxation that follows a capture are VASP's. So are r²SCAN's own gap and band edges above.", "It isn't known whether the defect can turn negative.", "At a charge of +1, it has 8 O at 2.55 to 3.19 Å, where Ba had 9 O at 2.78 to 2.99 Å (of which 1 O is now 3.20 Å away). At a charge of 0 the defect has the localised electron. 100% of its orbital is on one La. The La's 9 bonds to O, of 2.55 to 3.20 Å, change by between −0.20 and +0.33 Å. The La moves 0.19 Å relative to those neighbours.", "The following capture's numbers are only for information, and aren't settled, since the energy of one of its two charges isn't. At a charge of 0 the defect can capture a hole from the valence-band top, which frees 4.13 eV. The atoms then move, by 5.2 amu^½ Å in mass-weighted distance, and give 1.21 eV to phonons, so the emission peaks at 2.92 eV. Of that relaxation, 0.37 eV is the correction for the cell's size, mostly for the ions' polarisation beyond it. The motion and its forces are only those within the cell. By the forces that set off that motion, the phonons' mean energy is 55 meV, and so the Huang–Rhys factor is 22. That makes the band 0.61 eV wide at half its height in the cold, and 0.68 eV at 300 K. The two states' parabolas cross 1.8 eV up, which is the classical barrier to capture without light. Any error in HSE06's gap passes into these energies.", "Where La has a partly filled d or f shell, its levels are less sure, since r²SCAN misplaces such a shell. At a charge of −1 the extra electrons spread widely from each of the search's usual starting structures that settled in PBEsol, whose conduction band lies too low. So four distorted starting structures were relaxed again at a k-point where that band lies 0.54 eV higher. The lowest structure that kept those electrons localised gave no such state back at the usual k-point, with its atoms held. A DX centre isn't ruled out.", "At a charge of 0 the electron settles on La, whose empty 4f levels r²SCAN puts too low, so that charge's energy and levels aren't settled.", "These numbers aren't settled, and are only for information. With the Fermi level at the valence-band top, the formation energy came out at 0.40 eV at a charge of 0. A localised carrier's energy is from an orbital of the distorted cell without it, and moves with its band edge from r²SCAN to HSE06. Counted from the valence-band top, the runs put the level (+1/0) at 4.13 eV.", "O₂ is taken as no richer than at 1000 K and 1 bar, and all else is at 0 K. With the Fermi level less than 3.73 eV above the valence-band top its energy is below zero, so it would form until it had pushed the Fermi level back.", "Only the nearest neighbours are listed, so longer bonds may be left out. HSE06 often makes so wide a gap too narrow, by a few tenths of an eV or, in the widest, by over 2 eV, so levels may lie further from one edge or both than is given, and one just inside the true gap may be missed. The edges' error also passes into the formation energies of charged states, and of those with a shallow or localised carrier.", "Since r²SCAN puts La's 4f levels too low, the charge of 0 may not be stable at all."]}, "run_times": {"this_property": ["Our DFT code, r²SCAN single point (56 atoms, 3×3×3 k-mesh): 14 s on 16 vCPUs (AMD EPYC).", "Our DFT code, r²SCAN single point, 5 runs (112 atoms, 1 k-point): from 38 s (charged cell) to 2.4 min (spin-polarised) on 4 vCPUs (Intel Xeon), summing to 8.3 min.", "Our DFT code, HSE06 single point with band energies (56 atoms, 12 k-points, bands at 1 k-point): 3.6 min on 32 vCPUs (AMD EPYC).", "Our DFT code, r²SCAN single point with band energies (56 atoms, 36 k-points, bands at 4 k-points): 24 s on 16 vCPUs (AMD EPYC).", "Our DFT code, r²SCAN single point with band energies (56 atoms, 36 k-points, bands at 12 k-points): 1.9 min on 4 vCPUs (Intel Xeon).", "Our DFT code, r²SCAN DFPT Γ-point phonons, permittivity and Born charges with their ground state (56 atoms, 3×3×3 k-mesh, further k-points of its own for the field's response): 6.1 min on 16 vCPUs (AMD EPYC).", "pydefect, finite-size charge corrections, 17 runs: 2 to 5 s each on 4 vCPUs, summing to 51 s.", "Its runs, timed or not, include those on the perfect crystal, and any on an element, but not those behind its hull of competing phases."]}}